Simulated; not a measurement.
{"title": "A matched pair for the selective deposition of Mo: MoCl₅, with aniline as the inhibitor, on Mo(110) and on ZrO₂", "precursor": "MoCl₅ [molybdenum pentachloride]", "inhibitor": "aniline", "co-reactant": "H₂ [hydrogen]", "series": ["Selective deposition: MoCl₅ [molybdenum pentachloride], after each inhibitor, on two surfaces. The first is bare Mo(110), and the second is hydroxylated monoclinic ZrO₂(-111), with 4.5 bridging OH per nm²", "Selective deposition: MoCl₅ [molybdenum pentachloride], after aniline, on two surfaces. The first is bare Mo(110), and the second is each member in turn"], "method": "Plane-wave PAW DFT, on periodic slabs. Learned potentials quenched any glass and proposed the poses and paths, and r²SCAN+rVV10 refined the lowest, so it gives the structures, bond lengths and charges. The other functionals' energies are single points on those structures, with hybrids only where the slab has a gap. A lower pose or path may exist, and only a few sorts of first reaction were searched. On a layer those were up to three sorts at what is left of the surface, and one attack on the inhibitor.", "known_errors": "Such calculations failed our test of whether they predict a measured selectivity. A kinetic rule, which we fixed beforehand, turned their energies into a call of growth on one surface, on the other, or with no selectivity. It was right for 22 of 50 published cases (44%), where always saying “no selectivity” is right for 25. Of the 25 selective cases it got 6 and had 3 backwards, and it called 9 of the other 25 selective. Where all the functionals agreed it was right for 19 of 38. On 24 further cases it got 11, as does that same guess. This tests the slabs, the energies and that rule together, and says nothing of any one energy's accuracy. The simpler comparisons of rates that are given here weren't tested themselves, and neither they nor the methods' agreement should be read as a forecast of whether or where a film grows. Each surface is one small, ideal patch, which is taken to stay as it is. A rate is that of the most reactive site that was found, however scarce, so a face with few such sites can seem as reactive as one with many. Steps, grain boundaries, dirt, later reactions, the precursor's decomposition in the gas and the growth of nuclei are left out, so a ratio of first steps' rates isn't a film's selectivity. This method's transition states missed our check against measurements: r²SCAN+rVV10 put 18 of 19, mostly of small molecules on silicon and metals, lower against the gas than experiments do, and was off by 0.38 eV on average (76% of their mean size, or 3.7 decades in a rate at 250 °C), and rev-vdW-DF2 by 0.30 eV (59%). A second check judged r²SCAN+rVV10's mean errors by pass marks that we fixed beforehand. Its measurements are mostly of small molecules, and its desorptions mostly of weakly bound ones, near 200 K. The 55 free-energy barriers to desorption from metals were 22% off, mostly too high, which passes, but is no better than guessing one value for all (rev-vdW-DF2 was 30% off, mostly too low, and misses). Without Au and Ag r²SCAN+rVV10's error is 32%, which would miss. The 31 on bare oxides and graphite were 18% off, which passes (rev-vdW-DF2 was 29% off, and misses). The 20 prefactors of desorption were 1.5 decades off, mostly too high, which only just passes, but is no better than guessing one value for all. The 16 free-energy barriers to a first reaction on metals were 26% off, mostly too low, which misses (rev-vdW-DF2 was 26% off, mostly too low, and misses). The 14 free-energy barriers to a layer's decomposition on metals were 51% off, mostly too high, which misses, and is no better than guessing one value for all (rev-vdW-DF2 was 50% off, and misses). The worst was four times too high, in a perfect layer that left its fragments no free site, and 3 more layers gave no value. The 10 chances that a precursor reacts at a collision were 4.2 decades off, too high in 8, which misses, and is no better than guessing one value for all (rev-vdW-DF2 was 4.0 decades off, too high in 8, and misses). About half of those references are our estimates from the dose that saturates a face, whereas the calculation is for its best site. The 12 chances that H₂ or CH₄ reacts at a collision with a metal were 1.6 decades off, too high in 12, which passes (rev-vdW-DF2 was 1.0 decades off, too high in 10, and passes). The 43 full layers' densities were 27% off, which misses. On metals the outcome was right for 42 of 43 molecules that react on heating, and 18 of 27 that leave whole, which misses. Another 5 of its slowest cases hadn't ended. No rate was checked for a precursor of Mo, Ru or Hf, on a native oxide, or for any precursor on a layer.", "definitions": "Energies are electronic ones, in eV, with no zero-point term. A binding energy, a top and a reaction energy count from the surface and the molecule apart, and are negative where they lie lower. A reaction's top is its highest saddle, or what stands in for one, and its products may lie higher still. Its barrier is that top above the whole molecule's bound state, as it's given. No barrier was searched between that state and the gas or a path's start, so the desorption barrier is taken as the binding's size. A reaction's values are those of the site where its path was followed, and its product may lie lower at another. A table of the fastest reaction's rates takes each method's own fastest at each temperature. But on a layer each reaction's way in from the gas was followed too, and gives the top where it's the harder step. A layer's loss counts from the intact layer, with any co-reactant apart. It's that of one of the better-held molecules, so a weaker one may go sooner, and the last ones later. A method that has no value for it is given r²SCAN+rVV10's in the fates. Those and the uptakes are a freshly dosed layer's, before any co-reactant. A star marks what is bound to the surface, and ·H a molecule or ligand that has taken up a hydrogen.", "rates": {"about": "Rates are by transition-state theory, from each named method's energies on r²SCAN+rVV10's structures, with a value for each temperature. The spread is the range of the methods' logarithms. rev-vdW-DF2 and optB88-vdW are close kin, so their agreement shows little. Gases are ideal, with their translation, rigid rotation, symmetry number and spin. Calculated vibrations are r²SCAN+rVV10's harmonic ones, of the whole molecule and of the surface's light atoms that it engages. A small imaginary one counts as real, and any under 50 cm⁻¹ is raised to that. Vibrations from the clean face are r²SCAN+rVV10's harmonic ones for the same sort of state without the inhibitor, so they leave out any entropy that crowding takes. Estimated vibrations come from a rule of ours, which turns a gas's rigid motions into soft vibrations and is fitted to calculated ones, so their prefactors are only typical ones. On 919 calculated states, most of them outside that fit, it misses the free energy's thermal part by 12% on average (about 13-fold in a rate at 280 °C), and by far more with bulky ligands, so it's shifted to match a like calculated state where there is one. Every site is taken to cover 0.2 nm², to match the calculated one, to ignore its neighbours and to trap each molecule that strikes it while it's empty. Desorption follows from that by detailed balance. “At once” marks a constant over kT/h, about 10¹³ s⁻¹, where this theory fails and no spread is given. A reaction's rate is how fast an unreacted site is converted for good, if that were its only reaction. A product can fall back until its by-product leaves, or until a further step uses it up, which is assumed to take a second. Only the time that a site spends unreacted is counted, so a rate can exceed that step's. A reaction with no barrier, whose product lies below the bound molecule, is taken straight from the gas, with no wait as that molecule, so its rate is an upper limit. A layer's group that leaves as a molecule counts as lost only once it's in the gas. An H atom that splits off an arriving molecule on a metal is assumed not to return. The rate includes the wait for a molecule, so it can't exceed the collisions, and methods that all reach that limit may still differ on the barrier. Tunnelling, other conformers and a weakly bound molecule's free gliding are left out, so the spread isn't the whole error. These are single steps on an ideal face, and not rates of growth.", "celsius": [250, 400, 550], "pressures_Pa": {"precursor": 10, "inhibitor": 100, "co-reactant": 100}}, "surfaces": {"Mo(110)": {"is": "bare Mo(110)", "work_function_eV": {"r²SCAN+rVV10": 4.74}}, "ZrO₂": {"is": "hydroxylated monoclinic ZrO₂(-111), with 4.5 bridging OH per nm²", "note": "Every OH bridges two Zr, whereas half of those on the like face of HfO₂ are terminal, so the two differ in their sites as well as their cation.", "slab's_band_edges_from_the_vacuum_eV": {"r²SCAN+rVV10": {"highest_filled": -6.52, "lowest_empty": -2.09}, "HSE06-D3(BJ)": {"highest_filled": -7.22, "lowest_empty": -1.67}}}}, "precursor_on_the_clean_surfaces": {"Mo(110)": {"doubts": ["Some of these results are doubtful; see the notes after them."], "whole_molecule": {"held_by": "4 bonds between its Mo and the face's Mo and 8 bonds between its Cl and the face's Mo", "shortest_distances_Å": {"its Mo to the face's Mo": 2.58, "its Cl to the face's Mo": 2.41}, "its_most_stretched_bond": "Mo–Cl, by 16%", "bader_charge_of_the_bound_molecule_e": -1.8, "binding_energy_eV": {"r²SCAN+rVV10": -6.78, "rev-vdW-DF2": -6.31, "optB88-vdW": -6.23, "spread": "0.55 eV (8%)"}, "vibrations": "calculated", "desorption": {"log10_prefactor_per_second_at_400_C": 17.4, "log10_rate_constant_per_second": {"r²SCAN+rVV10": [-46.6, -32.3, -23.3], "rev-vdW-DF2": [-42.0, -28.8, -20.4], "optB88-vdW": [-41.3, -28.2, -19.9], "spread": [5.3, 4.1, 3.4]}}}, "fastest_reaction_by_r²SCAN+rVV10_at_400_C": {"equation": "MoCl₅ → MoCl₄* + Cl*", "doubts": ["Some of these results are doubtful; see the notes after them."], "sort": "scission of its Mo–Cl bond", "bader_charge_of_the_gas's_atoms_at_its_end_e": -2.19, "reaction_energy_eV": {"r²SCAN+rVV10": -7.56, "rev-vdW-DF2": -6.98, "optB88-vdW": -6.85, "spread": "0.71 eV (9%)"}, "vibrations": "calculated", "notes_on_the_results": {"doubts": ["No barrier was found on the path to its product, so its rate is an upper limit."]}}, "notes_on_the_results": {"doubts": ["The search for poses also met a reacted state (MoCl₅ → MoCl₃* + Cl* + Cl*) at about -7.7 eV in r²SCAN+rVV10, below the bound molecule and every product on the surface that is given. No path to it is given, so the molecule may be held more firmly than these values and rates suggest."]}}, "ZrO₂": {"cell": "1.33 nm², 126 atoms before the gas, 1×1 k-points and 540 eV", "doubts": ["Some of these results are doubtful; see the notes after them."], "whole_molecule": {"held_by": "1 bond between its Mo and the face's O, 3 bonds between its Cl and the face's Zr and 3 hydrogen bonds between its Cl and the face's H", "shortest_distances_Å": {"its Mo to the face's O": 1.73, "its Cl to the face's Zr": 2.79, "its Cl to the face's H": 2.28}, "its_most_stretched_bond": "Mo–Cl, by 15%", "bader_charge_of_the_bound_molecule_e": -0.65, "binding_energy_eV": {"r²SCAN+rVV10": -3.32, "rev-vdW-DF2": -2.8, "optB88-vdW": -3.0, "ωB97M-V": -3.63}, "vibrations": "calculated", "desorption": {"log10_prefactor_per_second_at_400_C": 17.6, "log10_rate_constant_per_second": {"r²SCAN+rVV10": [-13.1, -6.2, -1.9], "rev-vdW-DF2": [-8.0, -2.3, 1.3], "optB88-vdW": [-10.0, 0.1], "HSE06-D3(BJ)": [-17.7, -9.8, -4.8], "ωB97M-V": [-16.1, -8.5]}}}, "fastest_reaction_by_r²SCAN+rVV10_at_400_C": {"equation": "MoCl₅ → MoCl₄* + Cl*, with one of the face's O pulled off it and onto the Mo in the product's settled form", "doubts": ["Some of these results are doubtful; see the notes after them."], "sort": "scission of its Mo–Cl bond", "lengths_at_its_top_Å": {"Mo–Cl, parting": 3.56, "Mo–O, forming": 1.71, "Cl–Zr, forming": 2.54}, "bader_charge_of_the_gas's_atoms_at_its_end_e": -0.82, "reaction_energy_eV": {"r²SCAN+rVV10": -3.86, "rev-vdW-DF2": -3.26, "optB88-vdW": -3.47, "HSE06-D3(BJ)": -4.39, "ωB97M-V": -4.4, "spread": "1.14 eV (30%)"}, "vibrations": "calculated and estimated", "log10_prefactor_per_second_at_400_C": 13.2, "notes_on_the_results": {"doubts": ["Its top has no imaginary vibration among the atoms that were moved, so it's very flat, or needs more of the face to move.", "Its saddle is very loose, or another motion's.", "Its reaction energy is that of a lower form of the product, to which no way was calculated."]}}, "other_reactions": [{"equation": "O–H* + MoCl₅ → O–MoCl₄* + HCl", "r²SCAN+rVV10": {"reaction_energy_with_the_by_product_in_the_gas_eV": -2.68}}], "notes_on_the_results": {"doubts": ["The face has rearranged under the bound molecule, in that 1 of its Zr–O and 1 of its O–H bonds parted. The binding includes that, and no barrier to it was searched for.", "D3's coefficients for Mo switch near these structures, by a step of about 0.11 eV for each such atom, so HSE06-D3(BJ)'s values are less sure."]}}}, "inhibitor_on_the_clean_surfaces": {"Mo(110)": {"whole_molecule": {"held_by": "10 bonds between its C and the face's Mo and 1 bond between its N and the face's Mo", "shortest_distances_Å": {"its C to the face's Mo": 2.2, "its N to the face's Mo": 2.3}, "its_most_stretched_bond": "C–C, by 5%", "bader_charge_of_the_bound_molecule_e": -0.97, "binding_energy_eV": {"r²SCAN+rVV10": -3.47, "rev-vdW-DF2": -3.16, "optB88-vdW": -2.94, "spread": "0.53 eV (15%)"}, "vibrations": "calculated", "desorption": {"log10_prefactor_per_second_at_400_C": 18.8, "log10_rate_constant_per_second": {"r²SCAN+rVV10": [-14.3, -6.9, -2.2], "rev-vdW-DF2": [-11.3, -4.6, -0.3], "optB88-vdW": [-9.2, -2.9, 1.0], "spread": [5.1, 4.0, 3.2]}}}, "fastest_reaction_by_r²SCAN+rVV10_at_400_C": {"equation": "aniline → NHPh* + H*, by N–H scission", "doubts": ["Some of these results are doubtful; see the notes after them."], "sort": "scission of its N–H bond", "lengths_at_its_top_Å": {"N–H, parting": 1.4}, "bader_charge_of_the_gas's_atoms_at_its_end_e": -1.69, "vibrations": "calculated", "log10_prefactor_per_second_at_400_C": 13.5, "notes_on_the_results": {"doubts": ["By r²SCAN+rVV10 at 400 °C its H could return within a second, so its rate holds only if that H is carried off.", "Its reaction energy is that of a lower form of the product, to which no way was calculated."]}}, "other_reactions": [{"equation": "aniline → C₆H₆N* + H*, by C–H scission"}]}, "ZrO₂": {"cell": "1.33 nm², 126 atoms before the gas, 1×1 k-points and 540 eV", "doubts": ["Some of these results are doubtful; see the notes after them."], "whole_molecule": {"held_by": "1 bond between its N and the face's Zr and 1 hydrogen bond between its H and the face's O", "shortest_distances_Å": {"its N to the face's Zr": 2.45, "its H to the face's O": 1.93}, "bader_charge_of_the_bound_molecule_e": 0.06, "binding_energy_eV": {"r²SCAN+rVV10": -1.61, "rev-vdW-DF2": -1.47, "optB88-vdW": -1.65, "HSE06-D3(BJ)": -1.82, "ωB97M-V": -1.69, "spread": "0.35 eV (22%)"}, "vibrations": "calculated", "desorption": {"log10_prefactor_per_second_at_400_C": 17.5, "log10_rate_constant_per_second": {"r²SCAN+rVV10": [3.3, 6.5, 8.5], "rev-vdW-DF2": [4.7, 7.6, 9.4], "optB88-vdW": [3.0, 6.2, 8.3], "HSE06-D3(BJ)": [1.3, 4.9, 7.2], "ωB97M-V": [2.6, 5.9, 8.0], "spread": [3.4, 2.7, 2.2]}}}, "fastest_reaction_by_r²SCAN+rVV10_at_400_C": {"equation": "OH* + aniline → NHPh* + H₂O", "sort": "condensation of its N–H with the face's O–H group", "lengths_at_its_top_Å": {"N–H, parting": 1.36, "H–O, forming": 1.17, "Zr–N, forming": 2.34}, "reaction_energy_with_the_by_product_in_the_gas_eV": {"r²SCAN+rVV10": 0.06, "rev-vdW-DF2": 0.13, "optB88-vdW": 0.01, "HSE06-D3(BJ)": -0.18, "ωB97M-V": -0.02, "spread": "0.31 eV"}, "desorption_barrier_of_the_by_product_eV": {"r²SCAN+rVV10": 1.26, "rev-vdW-DF2": 1.11, "optB88-vdW": 1.16, "HSE06-D3(BJ)": 1.22, "ωB97M-V": 1.22, "spread": "0.15 eV (12%)"}, "vibrations": "calculated", "log10_prefactor_per_second_at_400_C": 12.5}, "other_reactions": [{"equation": "aniline → NHPh* + H*, by N–H scission", "notes_on_the_results": {"doubts": ["At 400 °C its product mostly falls back."]}}], "notes_on_the_results": {"doubts": ["The face has rearranged under the bound molecule, in that 1 of its Zr–O bonds parted. The binding includes that, and no barrier to it was searched for."]}}}, "inhibitor_layers": {"Mo(110)": {"form": "a layer of C₆H₆N from aniline, held by N–Mo and C–Mo bonds (aniline → C₆H₆N* + ½ H₂)", "molecules_in_the_cell": 4, "molecules_per_nm2": 2.6, "height_Å": 2.8, "bonds_to_the_face": {"N–Mo": {"for_each_molecule": 2.2, "mean_Å": 2.29}, "C–Mo": {"for_each_molecule": 9.5, "mean_Å": 2.43}}, "share_of_the_face_hidden_from_above": 0.93, "widest_opening_from_above_Å": 1.1, "widest_opening_with_one_missing_Å": 4.7, "energy_of_adding_the_first_eV": {"r²SCAN+rVV10": -3.3, "rev-vdW-DF2": -3.06, "optB88-vdW": -2.84, "spread": "0.46 eV (14%)"}, "loss_by_H₂": {"equation": "C₆H₆N* + H₂ → aniline + H*", "doubts": ["Some of these results are doubtful; see the notes after them."], "note": "In r²SCAN+rVV10 its top is crossed far faster than this, and the rate is set by the escape of what leaves.", "reaction_energy_with_the_by_product_adsorbed_eV": {"r²SCAN+rVV10": -0.27, "rev-vdW-DF2": -0.11, "optB88-vdW": -0.04, "spread": "0.23 eV (85%)"}, "reaction_energy_with_the_by_product_in_the_gas_eV": {"r²SCAN+rVV10": 2.42, "rev-vdW-DF2": 2.2, "optB88-vdW": 2.02, "spread": "0.40 eV (17%)"}, "the_same_with_the_product_settled_to_a_lower_form_which_the_rates_do_not_use_eV": {"r²SCAN+rVV10": 2.03, "rev-vdW-DF2": 1.83, "optB88-vdW": 1.66, "spread": "0.37 eV (18%)"}, "vibrations": "calculated", "notes_on_the_results": {"doubts": ["A stretch of its way has no located saddle, and a higher one may lie there.", "One of its bonds parts where no saddle was located, so its saddle is that of another stage.", "The layer is crowded, in that its weakest molecule gains 0.5 eV less than a lone one in r²SCAN+rVV10. Any one molecule's loss can relieve that, so a fast loss may only thin the layer."]}}}, "ZrO₂": {"form": "a layer of C₆H₆N from aniline, held by N–Zr bonds, in place of some of the face's OH (aniline + OH* → C₆H₆N* + H₂O)", "molecules_in_the_cell": 3, "molecules_per_nm2": 2.3, "height_Å": 3.4, "bonds_to_the_face": {"N–Zr": {"for_each_molecule": 1.0, "mean_Å": 2.18}, "C–Zr": {"for_each_molecule": 0.3, "mean_Å": 2.8}}, "share_of_the_face_hidden_from_above": 0.75, "widest_opening_from_above_Å": 3.0, "widest_opening_with_one_missing_Å": 6.3, "face's_protons_left_in_the_cell": {"O–H": 3}, "energy_of_adding_the_first_eV": {"r²SCAN+rVV10": 0.06, "rev-vdW-DF2": 0.13, "optB88-vdW": 0.01, "HSE06-D3(BJ)": -0.19, "ωB97M-V": -0.02, "spread": "0.32 eV"}, "loss_by_heat": {"equation": "C₆H₆N* + H* → aniline", "note": "In r²SCAN+rVV10 its top is crossed far faster than this, and the rate is set by the escape of what leaves.", "reaction_energy_with_the_by_product_adsorbed_eV": {"r²SCAN+rVV10": -0.1, "rev-vdW-DF2": -0.18, "optB88-vdW": -0.2, "HSE06-D3(BJ)": -0.12, "ωB97M-V": -0.1, "spread": "0.10 eV (100%)"}, "reaction_energy_with_the_by_product_in_the_gas_eV": {"r²SCAN+rVV10": 1.62, "rev-vdW-DF2": 1.35, "optB88-vdW": 1.58, "HSE06-D3(BJ)": 1.8, "ωB97M-V": 1.77, "spread": "0.45 eV (28%)"}, "vibrations": "calculated", "log10_rate_per_molecule_per_second": {"r²SCAN+rVV10": [2.4, 5.8, 7.9], "rev-vdW-DF2": [4.4, 7.4, 9.2], "optB88-vdW": [2.1, 5.6, 7.7], "HSE06-D3(BJ)": [0.6, 4.4, 6.7], "ωB97M-V": [1.0, 4.7, 7.0], "spread": [3.0, 2.5]}}, "loss_by_H₂": {"equation": "C₆H₆N* + H₂ → aniline + H* (one of its paths)", "reaction_energy_with_the_by_product_in_the_gas_eV": {"r²SCAN+rVV10": 1.67, "rev-vdW-DF2": 1.54, "optB88-vdW": 1.78, "HSE06-D3(BJ)": 1.73, "ωB97M-V": 1.69, "spread": "0.24 eV (14%)"}, "vibrations": "calculated"}}}, "precursor_on_a_full_layer": {"Mo(110)": {"cell": "1.54 nm², with 140 atoms in the slab and its layer, 2×2 k-points and a cutoff of 510 eV", "doubts": ["Some of these results are doubtful; see the notes after them."], "whole_molecule": {"held_by": "the charge that it has traded with the surface, with hydrogen bonding of its Cl to an inhibitor's H", "shortest_distances_Å": {"its Cl to an inhibitor's H": 2.27}, "height_of_its_Mo_above_the_undisturbed_layer's_highest_heavy_atom_Å": 3.3, "bader_charge_of_the_bound_molecule_e": -0.88, "binding_energy_eV": {"r²SCAN+rVV10": -2.32, "rev-vdW-DF2": -1.84, "optB88-vdW": -2.09, "spread": "0.48 eV (21%)"}, "vibrations": "estimated", "desorption": {"log10_prefactor_per_second_at_400_C": 16.8, "log10_rate_constant_per_second": {"r²SCAN+rVV10": [-4.1, 0.6, 3.5], "rev-vdW-DF2": [0.5, 4.1, 6.4], "optB88-vdW": [-2.0, 2.3, 4.9], "spread": [4.6, 3.5, 2.9]}}}, "fastest_reaction_by_r²SCAN+rVV10_at_400_C": {"equation": "[C₆H₅N]H* + MoCl₅ → [C₆H₅N]MoCl₄* + HCl, where the inhibitor's group is in square brackets", "sort": "an attack at the inhibitor's own N–H", "lengths_at_its_top_Å": {"N–H, parting": 1.53, "H–Cl, forming": 1.43, "Mo–N, forming": 1.88}, "reaction_energy_with_the_by_product_in_the_gas_eV": {"r²SCAN+rVV10": -0.73, "rev-vdW-DF2": -0.54, "optB88-vdW": -0.74, "spread": "0.20 eV (27%)"}, "desorption_barrier_of_the_by_product_eV": {"r²SCAN+rVV10": 0.6, "rev-vdW-DF2": 0.57, "optB88-vdW": 0.63, "spread": "0.06 eV (10%)"}, "vibrations": "estimated", "log10_prefactor_per_second_at_400_C": 12.0}, "note_on_the_rates": "They take the molecule to wait as the bound ion, whose coverage isn't known. An empty site's rate, which is an upper limit, has a log10 of 2.3 at 400 °C in r²SCAN+rVV10.", "notes_on_the_results": {"doubts": ["The bound precursor is partly or wholly an ion, with no bond to the face or the layer. Such ions repel, so this binding holds only for about one to a cell, and doesn't show that they would fill the sites. No hybrid checked that transfer of charge, which semilocal functionals tend to overstate."]}}, "ZrO₂": {"note": "These take the layer as given, though r²SCAN+rVV10 doesn't show it to stay at 250 or 400 or 550 °C.", "cell": "1.33 nm², with 159 atoms in the slab and its layer, 1×1 k-points and a cutoff of 540 eV", "doubts": ["Some of these results are doubtful; see the notes after them."], "whole_molecule": {"held_by": "bonding of its Mo to an inhibitor's N and bonding of its Cl to the face's Zr", "shortest_distances_Å": {"its Cl to the face's Zr": 2.64, "its Mo to an inhibitor's N": 2.17}, "height_of_its_Mo_above_the_undisturbed_layer's_highest_heavy_atom_Å": -0.5, "bader_charge_of_the_bound_molecule_e": -1.01, "binding_energy_eV": {"r²SCAN+rVV10": -2.14, "rev-vdW-DF2": -1.5, "optB88-vdW": -1.85, "HSE06-D3(BJ)": -2.68, "spread": "1.18 eV (55%)"}, "vibrations": "estimated", "desorption": {"log10_prefactor_per_second_at_400_C": 17.2, "log10_rate_constant_per_second": {"r²SCAN+rVV10": [-2.6, 1.8, 4.6], "rev-vdW-DF2": [3.5, 6.6, 8.5], "optB88-vdW": [0.2, 4.0, 6.4], "HSE06-D3(BJ)": [-7.8, -2.2, 1.3], "spread": [11.3, 8.8, 7.2]}}}, "other_reactions": [{"equation": "MoCl₅ → MoCl₄* + Cl*", "doubts": ["Some of these results are doubtful; see the notes after them."], "notes_on_the_results": {"doubts": ["At 400 °C its product mostly falls back.", "Its saddle wasn't followed down to the reactants and the products.", "Other bonds changed too, or an inhibitor was pushed up, and the energies include that."]}}, {"equation": "[C₆H₆N]* + MoCl₅ → Cl* + [C₆H₆N]MoCl₄*, where the inhibitor's group is in square brackets", "doubts": ["Some of these results are doubtful; see the notes after them."], "notes_on_the_results": {"doubts": ["Its top is a constrained structure, and no saddle.", "At 400 °C its product mostly falls back.", "No top was located before its product, and none is given. A constrained structure beyond that product stands in for one in its rates, which would be about the same without it."]}}], "notes_on_the_results": {"doubts": ["D3's coefficients for Mo switch near these structures, by a step of about 0.13 eV for each such atom, so HSE06-D3(BJ)'s values are less sure."]}}}, "precursor_on_a_layer_with_one_molecule_missing": {"Mo(110)": {"cell": "1.54 nm², with 127 atoms in the slab and its layer, 2×2 k-points and a cutoff of 510 eV", "not_searched": ["No further reaction was searched, since in the learned potential the precursor reacts freely with the face itself."], "whole_molecule": {"held_by": "bonding of its Mo to the face's Mo and bonding of its Cl to the face's Mo", "shortest_distances_Å": {"its Cl to the face's Mo": 2.48, "its Mo to the face's Mo": 2.53}, "height_of_its_Mo_above_the_undisturbed_layer's_highest_heavy_atom_Å": -0.2, "bader_charge_of_the_bound_molecule_e": -2.05, "binding_energy_eV": {"r²SCAN+rVV10": -6.45, "rev-vdW-DF2": -5.9, "optB88-vdW": -5.85, "spread": "0.60 eV (9%)"}, "vibrations": "estimated", "desorption": {"log10_prefactor_per_second_at_400_C": 18.1, "log10_rate_constant_per_second": {"r²SCAN+rVV10": [-42.8, -29.2, -20.6], "rev-vdW-DF2": [-37.5, -25.1, -17.2], "optB88-vdW": [-37.0, -24.7, -16.9], "spread": [5.8, 4.5]}}}, "fastest_reaction_by_r²SCAN+rVV10_at_400_C": {"equation": "MoCl₅ → MoCl₄* + Cl*", "doubts": ["Some of these results are doubtful; see the notes after them."], "sort": "scission of its Mo–Cl bond", "reaction_energy_eV": {"r²SCAN+rVV10": -6.49, "rev-vdW-DF2": -5.87, "optB88-vdW": -5.77, "spread": "0.72 eV (11%)"}, "vibrations": "from the clean face and estimated", "notes_on_the_results": {"doubts": ["No barrier was found on the path to its product, so its rate is an upper limit.", "That nothing hinders its way from the gas is the learned potential's finding alone."]}}}, "ZrO₂": {"note": "These take the layer as given, though r²SCAN+rVV10 doesn't show it to stay at 250 or 400 or 550 °C.", "cell": "1.33 nm², with 148 atoms in the slab and its layer, 1×1 k-points and a cutoff of 540 eV", "doubts": ["Some of these results are doubtful; see the notes after them."], "whole_molecule": {"held_by": "bonding of its Mo to the face's O, bonding of its Cl to the face's Zr, hydrogen bonding of its Cl to an inhibitor's H and hydrogen bonding of its Cl to the face's H", "shortest_distances_Å": {"its Cl to the face's Zr": 2.69, "its Mo to the face's O": 2.09}, "height_of_its_Mo_above_the_undisturbed_layer's_highest_heavy_atom_Å": -0.6, "bader_charge_of_the_bound_molecule_e": -0.92, "binding_energy_eV": {"r²SCAN+rVV10": -2.7, "rev-vdW-DF2": -2.05, "optB88-vdW": -2.39, "HSE06-D3(BJ)": -3.26, "spread": "1.21 eV (45%)"}, "vibrations": "estimated", "desorption": {"log10_prefactor_per_second_at_400_C": 17.6, "log10_rate_constant_per_second": {"r²SCAN+rVV10": [-7.1, -1.6, 1.9], "rev-vdW-DF2": [-0.9, 3.2, 5.8], "optB88-vdW": [-4.2, 0.7], "HSE06-D3(BJ)": [-12.5, -5.8, -1.6]}}}, "fastest_reaction_by_r²SCAN+rVV10_at_400_C": {"equation": "O–H* + MoCl₅ → O–MoCl₄* + HCl", "doubts": ["Some of these results are doubtful; see the notes after them."], "sort": "exchange of its Cl with the face's O–H", "lengths_at_its_top_Å": {"O–H, parting": 0.98, "H–Cl, forming": 2.38, "Mo–O, forming": 2.0}, "reaction_energy_with_the_by_product_in_the_gas_eV": {"r²SCAN+rVV10": -2.27, "rev-vdW-DF2": -2.0, "optB88-vdW": -2.22, "HSE06-D3(BJ)": -2.78, "spread": "0.78 eV (34%)"}, "desorption_barrier_of_the_by_product_eV": {"r²SCAN+rVV10": 0.6, "rev-vdW-DF2": 0.5, "optB88-vdW": 0.56, "HSE06-D3(BJ)": 0.58, "spread": "0.10 eV (17%)"}, "vibrations": "estimated", "log10_prefactor_per_second_at_400_C": 13.4, "notes_on_the_results": {"doubts": ["Other bonds changed too, or an inhibitor was pushed up, and the energies include that."]}}, "other_reactions": [{"equation": "MoCl₅ → MoCl₄* + Cl*", "doubts": ["Some of these results are doubtful; see the notes after them."], "r²SCAN+rVV10": {"reaction_energy_eV": -2.6}, "notes_on_the_results": {"doubts": ["At 400 °C its product mostly falls back.", "Other bonds changed too, or an inhibitor was pushed up, and the energies include that."]}}], "notes_on_the_results": {"doubts": ["Other bonds changed too, or an inhibitor was pushed up, and the energies include that."]}}}, "comparison": {"about": "These are calculated steps on ideal slabs, and no forecast of whether or where a film grows, even where the methods agree. A rule that we built on such steps called 22 of 50 published cases of selective deposition rightly (44%), where always saying “no selectivity” gets 25. What follows comes from the same states as the rates above. The precursor's uptake is how often an empty site gains it for at least a second. Where the bound molecule stays that long, every collision is assumed to count, less any that a calculated saddle before that state turns back. Otherwise it's the collisions times the chance of its likeliest reaction that leaves its central atom there. It has a range where a product can fall back or carry that atom off, or where the whole molecule, if it ignored its neighbours, would fill most sites but leaves within a second, as the further step that uses that state up takes a second or no time. Where r²SCAN+rVV10 has a by-product leave within that second, its calculated exit is the further step, and gives no range. By our own criterion the inhibitor stays where a lone molecule takes the layer's form within 100 s at 100 Pa, and then can't return to the gas within a second. A form that loses an H to a metal, or an acidic one to a bare metallic nitride's N or a metal's adsorbed O (whose hop to the metal is assumed), stays instead unless it's over 0.2 eV uphill in free energy, with that H adsorbed or gone as H₂ at 0.1 Pa, and always where we lack the H's energy. The layer is then taken to be complete, unless heat removes one of its molecules, or takes one over the top of a scission on a metal (other than a β hydrogen's), within a second, which may only thin it, and the precursor then has no rate. Nor has it where a form that wouldn't last crosses such a top, or loses one of two fragments other than H, sooner than it returns to the gas. Otherwise, where no form stays the surface is taken to be clean, though a few molecules may still break there, and where only another form does, whose layer wasn't calculated, the precursor has no rate. A layer is full by our own cut-off on what a further molecule gains, and a missing molecule's site is as it was before the inhibitor came. Further bonds, cross-links and reactions of a molecule's leftover ligands are left out, and only a few sorts of loss were searched. A form that has given off a by-product is assumed not to return, though on a hydroxylated oxide it might, by taking a neighbouring OH's proton.", "the_inhibitor's_fate": {"Mo(110)": {"note": "These leave out its decomposition, which has no calculated rate.", "r²SCAN+rVV10": ["stays unless it decomposes", "stays unless it decomposes", "stays unless it decomposes"], "rev-vdW-DF2": ["stays unless it decomposes", "stays unless it decomposes", "stays unless it decomposes"], "optB88-vdW": ["stays unless it decomposes", "stays unless it decomposes", "stays unless it decomposes"]}, "ZrO₂": {"r²SCAN+rVV10": ["thins or decomposes", "thins or decomposes", "thins or decomposes"], "rev-vdW-DF2": ["thins or decomposes", "thins or decomposes", "thins or decomposes"], "optB88-vdW": ["thins or decomposes", "thins or decomposes", "thins or decomposes"], "HSE06-D3(BJ)": ["thins or decomposes", "thins or decomposes", "thins or decomposes"], "ωB97M-V": ["thins or decomposes", "thins or decomposes", "thins or decomposes"]}}, "log10_of_the_precursor's_uptake_on_Mo(110)_over_that_on_ZrO₂": {"without the inhibitor": {"r²SCAN+rVV10": [0.0, 0.0, 0.0], "rev-vdW-DF2": [0.0, 0.0, 0.0], "optB88-vdW": [0.0, 0.0, 0.0], "spread": [0.0, 0.0, 0.0]}}, "at_400_C": {"the inhibitor": "By r²SCAN+rVV10, on Mo(110) the inhibitor stays unless it decomposes, and on ZrO₂ it thins or decomposes. On Mo(110) no rate is given for the layer's loss by heat. On ZrO₂ heat removes a better-held molecule of the layer in about 10^-6 s (C₆H₆N* + H* → aniline, +1.6 eV). What that leaves can differ from the calculated gap. The film's own surface is like Mo(110), so in this model further doses of the inhibitor would fare on the film as they do there.", "without the inhibitor": "By r²SCAN+rVV10, on Mo(110) the precursor binds by 6.8 eV and stays, and is assumed to be taken up at every collision, which is an upper limit, as any barrier on its way in is left out. On ZrO₂ the precursor binds by 3.3 eV and stays, and is assumed to be taken up at every collision, which is an upper limit, as any barrier on its way in is left out. On ZrO₂ the face has to rearrange to reach its bound state. Its calculated uptake is within tenfold on the two by all 3 methods. It's over 1 s⁻¹ on both by all 3 methods."}}, "run_times": {"about": "Measured hours of all the calculations that this pair draws on, most of which other records share. A card is a GPU.", "programs": ["dft", "dft", "PET-MAD-S 1.6.0", "simple-dftd3 1.7"], "r²SCAN+rVV10": {"core_hours": 1281.19, "card_hours": 0.94}, "rev-vdW-DF2": {"core_hours": 135.7}, "optB88-vdW": {"core_hours": 129.86}, "HSE06-D3(BJ)": {"core_hours": 6.4, "card_hours": 0.33}, "ωB97M-V": {"core_hours": 15.9, "card_hours": 0.39}, "searches, and other runs": {"core_hours": 515.34, "card_hours": 0.35}}}